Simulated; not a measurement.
{"formula": "Ba2RhZn3Ge4", "space_group": "P-4m2", "property": "relaxed structure and formation energy", "method": {"name": "r²SCAN", "program": "dft", "known_error": "On alloys and other crystals with few anions or none in our tests, it missed measured formation enthalpies by 0.05 eV per atom and volumes by 1.5% on average. Its competing phases and elements may have used any of our builds. Put on one zero, their energies agreed within 0.13 meV per atom in nine of ten, but about one magnetic run in fifty ended in another state."}, "notes": ["A learned potential took the relaxation's first steps, and DFT finished it. No distortion of lower symmetry was looked for, except any that an order of spins or orbitals brings, so the crystal may be unstable against one.", "The hull is built from a list of measured and predicted phases of these elements, in the same method. Most of those were relaxed by a learned potential and then loosely by DFT, which in a few left the potential's cell as it was.", "In our tests the cohesive energies of 22 transition metals missed by 0.4 eV per atom on average, and a compound carries its elements' errors in proportion.", "The states at the Fermi level are averaged over about 0.1 eV.", "A label such as Zn1 counts that element's sites, in the structure's order.", "The formation energy is relative to bcc Ba, fcc Rh, hcp Zn and diamond Ge.", "Our list of phases has no other structure of this formula, so none was compared."], "structure": {"cell": {"a": 4.513, "c": 10.453}, "sites": [["Ba", "2g", 0, 0.5, 0.2477], ["Rh", "1a", 0, 0, 0], ["Zn", "1b", 0.5, 0.5, 0], ["Zn", "2g", 0, 0.5, 0.6288], ["Ge", "1c", 0.5, 0.5, 0.5], ["Ge", "1d", 0, 0, 0.5], ["Ge", "2g", 0, 0.5, 0.8855]], "relaxed_in": "r²SCAN", "before_relaxation": {"source": "a calculated one from the Alexandria database", "space_group": "P-4m2", "cell": {"a": 4.508, "c": 10.758}, "sites": [["Ba", "2g", 0, 0.5, 0.2467], ["Rh", "1a", 0, 0, 0], ["Zn", "1b", 0.5, 0.5, 0], ["Zn", "2g", 0, 0.5, 0.6318], ["Ge", "1c", 0.5, 0.5, 0.5], ["Ge", "1d", 0, 0, 0.5], ["Ge", "2g", 0, 0.5, 0.884]]}}, "values": {"formation_energy_eV_per_atom": -0.438, "energy_above_hull_meV_per_atom": 102, "cohesive_energy_eV_per_atom": 3.38, "band_gap_eV": 0.0, "states_at_fermi_level_per_eV_per_atom": 0.59, "unenhanced_sommerfeld_coefficient_mJ_per_K2_per_mol_of_atoms": 1.39, "density_g_per_cm3": 6.74, "volume_Å3_per_atom": 21.29, "magnetic_order": "none", "dimensions_of_bonding": 3, "is_polar": false, "nearest_neighbours_Å": {"Rh–Ge": 2.55, "Zn–Ge": 2.55, "Ba–Rh": 3.43}, "neighbours": {"Ba": "2 Rh at 3.43 Å, 6 Zn (2 at 3.43 and 4 at 3.44 Å) and 8 Ge (4 at 3.47 and 4 at 3.48 Å) [1 more Ge at 3.79 Å]", "Rh": "4 Ge at 2.55 Å, 4 Zn at 3.19 Å and 4 Ba at 3.43 Å", "Zn1": "4 Ge at 2.55 Å, 4 Rh at 3.19 Å and 4 Ba at 3.43 Å", "Zn2": "5 Ge (4 at 2.63 and 1 at 2.68 Å) and 4 Ba at 3.44 Å", "Ge1 and Ge2": "4 Zn at 2.63 Å, 4 Ge at 3.19 Å and 4 Ba at 3.47 Å", "Ge3": "2 Rh at 2.55 Å, 3 Zn (2 at 2.55 and 1 at 2.68 Å) and 4 Ba at 3.48 Å [1 more Ba at 3.79 Å]"}, "lowest_mixture_of_other_formulas": [{"formula": "BaZn2Ge2", "space_group": "I4/mmm", "share_of_atoms": 0.75, "formation_energy_eV_per_atom": -0.446, "structure_is_from": "the Materials Project"}, {"formula": "BaRh2Ge2", "space_group": "I4/mmm", "share_of_atoms": 0.25, "formation_energy_eV_per_atom": -0.824, "structure_is_from": "the Materials Project"}], "energy_above_that_mixture_meV_per_atom": 102}, "notes_on_the_results": {"notes": ["No lower state came from starting with parallel or opposed spins."]}, "run_times": {"relaxation_and_ground_state": ["The learned potential PET-MAD, first guess at the structure, which DFT may not use (10 atoms): 10 s on 4 vCPUs (Intel Xeon).", "r²SCAN single point, 8 runs: from 9 s (10 atoms, 144 k-points, light settings) to 42 s (20 atoms, 72 k-points, spin-polarised, light settings) on 4 vCPUs, summing to 3.2 min.", "r²SCAN single point (20 atoms, 72 k-points, spin-polarised, light settings): 12 s on 16 vCPUs (AMD EPYC).", "r²SCAN relaxation, 2 runs (10 atoms): 11 s (196 k-points, 5 steps) and 17 s (432 k-points, 4 steps) on 16 vCPUs (AMD EPYC).", "r²SCAN single point with band energies (10 atoms, 216 k-points, bands at 121 k-points): 19 s on 16 vCPUs (Intel Xeon).", "Together these used 29 vCPU-minutes."]}}